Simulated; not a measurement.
{"material": "amorphous SiO₂/largely crystalline HfO₂ with an oxide layer of 75% Al and 25% Pb", "family": "dipole layers between amorphous silica and largely crystalline hafnia", "design": {"dopant": "Pb", "codopant": "Al", "share": 75}, "added_cations_1e14_per_cm2": {"Al": 5.44, "Pb": 1.81}, "method": "Learned potentials made this structure. NEP89 quenched the two films, and PET-MAD relaxed them, and then, with every mass set to 25 u, melted the middle of the stack at 5000 K, held it at 3200 K for 4.5 ps, cooled it to 1400 K in 9 ps and then to 100 K, and relaxed it. r²SCAN at 500 eV (PAW, Γ point, dipole correction) then relaxed it for up to 12 steps, towards 0.12 eV/Å. Atoms tagged 0 stayed where the potentials put them, and those tagged 2 moved as one body. The undoped stacks' and crystalline oxides' values were calculated beforehand in the DFT code, with the same PAW files. A threshold shift is the vacuum step of a blank, which is the same stack with a layer of HfO₂, less this stack's.", "check_against_measurements": "This method missed its check: for six elements, differences between mean shifts were 0.32 V off, where 0.25 was allowed and predicting no change gives 0.44. That supports a large change's direction, and not its size. The other quantities are unchecked. Measured with Al alone, in other stacks: +40 mV for each 10¹⁴/cm² (Suarez-Segovia et al., IEEE Electron Device Letters), and +0.12 V for 0.56 nm of its oxide (Zheng et al., IEEE Transactions on Electron Devices, 2022). No measured shift was compared for Pb.", "limits": "There is no silicon channel, gate metal or fixed charge, and the layer was put at the interface by hand. The potentials have no explicit long-range electrostatics. PET-MAD's energies favour large dipoles more than r²SCAN's do, so it probably exaggerates differences between layers. The slab's free faces can set its gap. The melt's height is fixed by an assumed volume for each oxide, which the added thickness mostly repeats.", "note": "This is one small glass. Its step scatters from glass to glass by 0.6 to 1.2 V, depending on the layer, so only the mean of many is a prediction. A state's shares are as the DFT code divides it among the atoms, and another division would give other shares.", "zero_of_the_shifts": "The blank only adds HfO₂ to HfO₂, which should shift nothing, yet its vacuum step lies 0.26 ± 0.05 V from that of the stack with no layer, for an unknown cause. So the zero of these shifts is unsure by about that much, and those from the blank were mostly more negative than the measured ones. This layer's mean shift is negative from the blank and positive from the stack with no layer, so the calculation doesn't show which way it moves a threshold.", "threshold_shift_of_all_cells_V": {"mean": -0.208, "standard_error": 0.081, "cells": 128, "mean_from_the_stack_with_no_layer": 0.057}, "r2SCAN": {"vacuum_step_hafnia_less_silica_eV": -0.986, "slab_gap_eV": 3.766, "highest_filled_state_shares": {"O": 0.95, "Si": 0.0, "Hf": 0.05, "Al": 0.0, "Pb": 0.0}, "lowest_empty_state_shares": {"O": 0.42, "Si": 0.01, "Hf": 0.17, "Al": 0.0, "Pb": 0.4}, "threshold_shift_V": -0.689, "largest_force_left_eV_per_angstrom": 0.113, "dopants": {"Al": {"effective_coordination_number": 3.96, "oxygen_bond_angstrom": 1.759, "share_of_its_oxygens_on_Si": 0.39, "share_of_its_oxygens_on_Hf": 0.61}, "Pb": {"effective_coordination_number": 3.94, "oxygen_bond_angstrom": 2.436, "share_of_its_oxygens_on_Si": 0.38, "share_of_its_oxygens_on_Hf": 0.75}}, "Si_O_Si_bridges": 42, "oxygens_on_one_Si": 12, "O_O_bonds": 0}, "structure_from_the_learned_potentials": {"cell_angstrom": [10.5, 10.5, 29.0], "elements": "O O O Si O O O Si Si Si O O O O Si O O O O O O O O O O Si Si O O O Si Si O Si O O Si O O O Si Si Si O Si O O Si O O O O O O O O Si O Si O O Si Si O Si O Si Si O Si O O O Hf O O Hf O O Hf O O O Hf O O Hf Hf Hf O O Hf Hf O O O Hf Hf O O O O O O O Hf O Hf Hf Hf O O O O O O O Hf O O Hf O O Hf O Hf O O O Hf Hf O Hf O O O O O O O O Hf Hf O O O O Al Al Al Pb O O O O Al Pb Al Al O O O O", "tags": "1001110110101101100000101001101011100010000010100111001000101100001101112212211111121222211122112122221221111212122211112211211111112121122221211111111111111111111", "positions_angstrom": [[9.28, 10.472, 11.702], [8.244, 7.063, 5.276], [1.873, 1.411, 7.096], [2.448, 2.882, 14.741], [0.858, 0.556, 13.212], [2.298, 6.178, 10.254], [1.326, 9.439, 7.365], [7.334, 6.332, 11.221], [9.541, 2.449, 9.741], [7.905, 9.722, 8.572], [6.142, 5.367, 11.79], [9.821, 8.393, 6.555], [6.734, 10.416, 12.234], [2.282, 3.015, 13.117], [4.308, 3.884, 6.485], [3.205, 0.945, 11.673], [7.32, 3.198, 12.456], [9.495, 9.501, 8.901], [7.973, 9.884, 5.361], [5.726, 4.216, 5.761], [7.394, 2.097, 5.629], [3.8, 10.243, 7.59], [9.256, 1.866, 13.553], [7.485, 3.846, 7.678], [7.63, 5.922, 9.641], [7.238, 3.66, 6.065], [0.405, 1.994, 6.845], [0.013, 2.176, 11.067], [6.762, 7.837, 11.242], [1.698, 5.361, 7.832], [4.808, 7.944, 14.727], [2.68, 9.256, 8.212], [3.13, 3.509, 10.662], [3.03, 9.836, 11.299], [8.162, 1.686, 10.2], [7.784, 0.582, 7.691], [1.443, 4.853, 6.301], [3.001, 4.612, 5.79], [1.026, 3.072, 15.377], [8.394, 4.509, 5.287], [8.338, 4.94, 8.536], [3.43, 1.327, 7.485], [1.965, 6.646, 8.771], [0.536, 7.417, 8.828], [7.825, 0.322, 11.077], [4.382, 4.26, 8.089], [9.295, 4.059, 9.577], [0.031, 8.687, 7.957], [7.431, 8.528, 7.533], [2.496, 9.718, 9.765], [4.511, 9.195, 11.455], [4.767, 3.03, 12.574], [0.649, 3.451, 6.208], [0.347, 5.81, 5.498], [7.124, 9.908, 9.918], [4.195, 2.248, 6.398], [9.213, 5.822, 5.813], [9.158, 5.789, 7.44], [6.006, 3.743, 11.771], [9.852, 1.128, 5.965], [5.881, 8.249, 13.573], [3.343, 2.52, 11.976], [8.248, 0.815, 6.137], [3.086, 7.684, 8.152], [8.273, 8.459, 6.118], [10.147, 2.132, 8.24], [5.959, 8.95, 12.097], [4.264, 3.354, 9.442], [3.798, 1.894, 8.957], [10.136, 1.205, 12.409], [2.05, 8.961, 12.229], [8.651, 6.321, 12.194], [9.22, 1.054, 21.448], [5.297, 9.89, 22.148], [7.852, 3.873, 18.441], [4.023, 2.748, 23.346], [5.496, 6.211, 21.836], [4.908, 9.602, 19.816], [9.606, 7.942, 21.066], [9.874, 8.606, 16.178], [4.05, 4.194, 17.97], [7.334, 7.176, 20.686], [8.424, 8.913, 17.394], [2.916, 7.773, 23.092], [3.196, 6.65, 18.066], [1.128, 4.424, 21.653], [5.39, 2.677, 21.806], [7.85, 1.011, 22.984], [0.459, 6.42, 21.636], [6.424, 1.956, 14.907], [8.503, 3.653, 15.292], [3.963, 0.806, 19.189], [2.676, 4.426, 22.955], [3.477, 9.728, 23.541], [9.033, 3.805, 21.108], [5.057, 5.886, 19.745], [0.058, 2.622, 21.913], [2.99, 5.087, 19.539], [6.096, 8.159, 22.638], [6.945, 5.998, 23.333], [3.882, 4.331, 21.31], [6.411, 4.396, 21.429], [3.255, 1.509, 15.225], [8.81, 9.532, 22.946], [1.222, 8.368, 22.183], [9.774, 3.882, 19.133], [2.444, 1.194, 17.856], [2.657, 10.213, 16.212], [5.967, 4.285, 18.932], [8.071, 7.632, 22.507], [1.325, 4.564, 18.553], [9.219, 2.68, 23.465], [5.995, 4.408, 16.611], [1.545, 2.756, 23.518], [1.647, 6.182, 23.397], [1.2, 0.765, 21.977], [2.124, 9.967, 19.761], [8.835, 7.532, 19.151], [0.462, 2.343, 19.882], [9.866, 5.878, 19.706], [10.308, 9.861, 21.384], [3.95, 7.801, 21.434], [2.021, 6.703, 20.26], [3.978, 5.651, 16.452], [6.234, 0.068, 23.724], [7.92, 5.316, 16.497], [9.932, 9.827, 19.414], [5.148, 2.576, 19.689], [5.436, 7.102, 16.015], [3.169, 8.318, 19.508], [5.06, 2.495, 16.074], [5.116, 1.084, 17.475], [7.982, 4.324, 22.831], [3.52, 9.279, 17.708], [6.513, 0.949, 21.419], [0.064, 7.381, 17.593], [9.935, 2.211, 17.573], [6.744, 2.763, 23.314], [9.375, 6.057, 22.843], [3.9, 0.951, 21.47], [4.101, 6.039, 23.355], [0.538, 0.783, 18.522], [2.776, 1.147, 23.116], [0.662, 6.465, 13.451], [3.636, 3.913, 15.278], [1.629, 8.676, 14.982], [4.259, 9.373, 15.221], [0.844, 5.812, 17.387], [9.44, 6.967, 13.619], [0.869, 9.345, 13.434], [0.897, 5.049, 11.462], [3.663, 6.818, 14.366], [8.784, 6.71, 15.271], [9.883, 4.8, 17.031], [5.697, 3.368, 10.198], [1.925, 6.945, 14.547], [6.016, 9.207, 17.424], [10.001, 3.196, 16.126], [7.787, 2.622, 14.017], [9.778, 8.701, 13.998], [0.593, 10.18, 16.713], [1.901, 5.909, 15.977], [7.53, 6.455, 18.055]]}, "structure_after_r2SCAN": {"cell_angstrom": [10.5, 10.5, 29.0], "elements": "O O O Si O O O Si Si Si O O O O Si O O O O O O O O O O Si Si O O O Si Si O Si O O Si O O O Si Si Si O Si O O Si O O O O O O O O Si O Si O O Si Si O Si O Si Si O Si O O O Hf O O Hf O O Hf O O O Hf O O Hf Hf Hf O O Hf Hf O O O Hf Hf O O O O O O O Hf O Hf Hf Hf O O O O O O O Hf O O Hf O O Hf O Hf O O O Hf Hf O Hf O O O O O O O O Hf Hf O O O O Al Al Al Pb O O O O Al Pb Al Al O O O O", "tags": "1001110110101101100000101001101011100010000010100111001000101100001101112212211111121222211122112122221221111212122211112211211111112121122221211111111111111111111", "positions_angstrom": [[9.273, 10.588, 11.661], [8.244, 7.063, 5.276], [1.873, 1.411, 7.096], [2.362, 3.129, 14.607], [0.842, 0.698, 13.179], [2.288, 6.204, 10.26], [1.326, 9.439, 7.365], [7.255, 6.406, 11.147], [9.542, 2.498, 9.72], [7.905, 9.722, 8.572], [6.061, 5.452, 11.737], [9.821, 8.393, 6.555], [6.72, 10.518, 12.183], [2.2, 3.204, 12.978], [4.308, 3.884, 6.485], [3.154, 1.055, 11.64], [7.302, 3.297, 12.352], [9.495, 9.501, 8.901], [7.973, 9.884, 5.361], [5.726, 4.216, 5.761], [7.394, 2.097, 5.629], [3.8, 10.243, 7.59], [9.201, 1.957, 13.534], [7.485, 3.846, 7.678], [7.58, 5.923, 9.599], [7.238, 3.66, 6.065], [0.405, 1.994, 6.845], [-0.001, 2.273, 11.053], [6.674, 7.907, 11.132], [1.698, 5.361, 7.832], [4.698, 8.16, 14.567], [2.68, 9.256, 8.212], [3.108, 3.578, 10.584], [3.006, 9.954, 11.246], [8.142, 1.775, 10.16], [7.784, 0.582, 7.691], [1.443, 4.853, 6.301], [3.001, 4.612, 5.79], [0.932, 3.345, 15.207], [8.394, 4.509, 5.287], [8.338, 4.94, 8.536], [3.43, 1.327, 7.485], [1.965, 6.646, 8.771], [0.536, 7.417, 8.828], [7.814, 0.423, 11.039], [4.382, 4.26, 8.089], [9.326, 4.108, 9.555], [0.031, 8.687, 7.957], [7.431, 8.528, 7.533], [2.447, 9.789, 9.73], [4.496, 9.342, 11.342], [4.718, 3.131, 12.538], [0.649, 3.451, 6.208], [0.347, 5.81, 5.498], [7.128, 9.974, 9.904], [4.195, 2.248, 6.398], [9.213, 5.822, 5.813], [9.158, 5.789, 7.44], [5.96, 3.827, 11.72], [9.852, 1.128, 5.965], [5.841, 8.386, 13.465], [3.296, 2.631, 11.916], [8.248, 0.815, 6.137], [3.086, 7.684, 8.152], [8.273, 8.459, 6.118], [10.147, 2.132, 8.24], [5.932, 9.064, 11.988], [4.258, 3.359, 9.42], [3.798, 1.894, 8.957], [10.103, 1.324, 12.391], [2.033, 9.079, 12.177], [8.578, 6.437, 12.099], [9.141, 1.319, 21.243], [5.218, 10.156, 21.944], [7.756, 4.154, 18.226], [3.944, 3.013, 23.141], [5.417, 6.477, 21.631], [4.836, 9.86, 19.61], [9.522, 8.208, 20.857], [9.784, 8.86, 16.003], [3.963, 4.446, 17.803], [7.249, 7.424, 20.488], [8.336, 9.178, 17.214], [2.837, 8.039, 22.887], [3.133, 6.915, 17.89], [1.049, 4.689, 21.448], [5.311, 2.943, 21.601], [7.771, 1.277, 22.779], [0.38, 6.686, 21.431], [6.374, 2.154, 14.814], [8.421, 3.91, 15.112], [3.88, 1.06, 18.99], [2.597, 4.692, 22.75], [3.398, 9.994, 23.336], [8.951, 4.074, 20.902], [4.969, 6.154, 19.549], [-0.021, 2.888, 21.708], [2.897, 5.359, 19.355], [6.016, 8.425, 22.432], [6.866, 6.264, 23.128], [3.803, 4.596, 21.105], [6.332, 4.662, 21.224], [3.167, 1.757, 15.064], [8.731, 9.798, 22.741], [1.143, 8.634, 21.978], [9.684, 4.139, 18.933], [2.366, 1.459, 17.654], [2.552, 10.461, 16.014], [5.876, 4.544, 18.769], [7.992, 7.898, 22.302], [1.242, 4.824, 18.371], [9.14, 2.946, 23.26], [5.886, 4.664, 16.413], [1.466, 3.022, 23.313], [1.568, 6.448, 23.192], [1.121, 1.03, 21.772], [2.058, 10.23, 19.553], [8.74, 7.782, 18.958], [0.381, 2.61, 19.677], [9.786, 6.136, 19.492], [10.228, 10.127, 21.179], [3.871, 8.066, 21.229], [1.942, 6.976, 20.068], [3.901, 5.894, 16.296], [6.155, 0.334, 23.518], [7.8, 5.556, 16.339], [9.877, 10.12, 19.215], [5.067, 2.827, 19.502], [5.324, 7.364, 15.875], [3.103, 8.581, 19.3], [4.972, 2.74, 15.904], [5.04, 1.349, 17.301], [7.903, 4.59, 22.626], [3.439, 9.566, 17.505], [6.434, 1.215, 21.214], [-0.016, 7.645, 17.405], [9.824, 2.472, 17.377], [6.665, 3.029, 23.109], [9.296, 6.322, 22.638], [3.821, 1.217, 21.265], [4.022, 6.305, 23.15], [0.46, 1.06, 18.307], [2.696, 1.413, 22.912], [0.571, 6.648, 13.325], [3.544, 4.166, 15.105], [1.514, 8.833, 14.88], [4.12, 9.601, 14.977], [0.736, 6.066, 17.219], [9.352, 7.152, 13.494], [0.808, 9.481, 13.317], [0.797, 5.155, 11.435], [3.576, 7.022, 14.191], [8.686, 6.947, 15.13], [9.789, 5.061, 16.852], [5.686, 3.391, 10.17], [1.846, 7.128, 14.407], [5.951, 9.492, 17.206], [9.908, 3.468, 15.952], [7.746, 2.775, 13.93], [9.695, 8.888, 13.821], [0.5, 10.454, 16.508], [1.82, 6.12, 15.836], [7.435, 6.728, 17.865]]}, "run_times": ["melt and quench of 2 cells with the learned potential PET-MAD, 64 runs (163 atoms): 2,264 to 5,360 s each on 4 vCPUs (AMD EPYC, Intel Xeon).", "r²SCAN relaxation, 128 runs (163 atoms): 98 to 851 s each on 16 vCPUs (AMD EPYC, Intel Xeon).", "HSE06 single point, 4 runs (163 atoms): 408 to 839 s each on 16 vCPUs (AMD EPYC, Intel Xeon)."]}